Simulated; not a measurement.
{"formula": "MgCd7Te8", "space_group": "F-43m", "property": "Seebeck coefficient against doping and temperature", "of": {"carriers": "electrons"}, "method": {"name": "Boltzmann equation at a constant relaxation time, on HSE06's bands with spin–orbit coupling, as our own script fitted them to its levels and r²SCAN's", "program": "The DFT code and BoltzTraP2 26.3.1"}, "notes": ["BoltzTraP2 interpolated the bands from 49 k-points that symmetry leaves distinct, and misses further points near the edges by about 1 meV.", "Each mass is that of one parabolic band with as many electrons and the same conductivity or Seebeck coefficient.", "While one sign of carrier conducts, the coefficient depends on how the relaxation time changes with energy, and not on its length. The second set of values has scattering in proportion to the density of states, which in doped crystals missed measurements by more, nearly always falling short, and sometimes had the wrong sign.", "The highest power factor is sought among the dopings of 10¹⁷ to 10²¹ per cm³ that give the coefficient the carriers' own sign, and leave the Fermi level within 0.5 eV of the gap.", "Doping only moves the Fermi level in the static crystal's bands, which is crude at 10²¹ per cm³. Phonon drag and polarons are left out, and whether the crystal can be so doped or so heated isn't calculated.", "The remaining notes are on the crystal's structure and ground state.", "The gap in r²SCAN+rVV10 is typically 20 to 30% too narrow, by our tests.", "With spin–orbit coupling a gap in r²SCAN+rVV10 is usually too narrow, so it needn't be nearer the real one than the gap without."], "caution": "Some of these results are doubtful; see the notes after them.", "structure": {"cell": {"a": 13.013}, "sites": [["Mg", "4a", 0, 0, 0], ["Cd", "4b", 0.5, 0.5, 0.5], ["Cd", "24g", 0.0007, 0.25, 0.25], ["Te", "16e", 0.1236, 0.1236, 0.1236], ["Te", "16e", 0.625, 0.625, 0.625]], "relaxed_in": "r²SCAN+rVV10", "starting_structure": "an ordered model of a disordered alloy, made by putting other elements into a structure from the Materials Project or the Crystallography Open Database and relaxing it with the learned potential PET-OMat"}, "values": {"net_doping_per_cm3": [1e+18, 1e+19, 1e+20, 1e+21], "seebeck_coefficient_microvolt_per_K": {"300 K": [-218, -73, null, null], "600 K": [-307, -133, null, null], "900 K": [-363, -180, -63, null]}, "seebeck_coefficient_with_scattering_by_density_of_states_microvolt_per_K": {"300 K": [-168, -40, null, null], "600 K": [-250, -84, null, null], "900 K": [-301, -121, -11, null]}, "conductivity_over_relaxation_time_1e18_per_ohm_m_s": {"300 K": [0.24, 2.1, null, null], "600 K": [0.22, 2.0, null, null], "900 K": [0.2, 1.9, 13, null]}, "undoped_seebeck_coefficient_microvolt_per_K": {"900 K": -533}, "undoped_seebeck_coefficient_with_scattering_by_density_of_states_microvolt_per_K": {"900 K": -820}, "undoped_conductivity_over_relaxation_time_1e18_per_ohm_m_s": {"900 K": 0.00046}, "undoped_carriers_of_each_sign_per_cm3": {"900 K": 1900000000000000.0}, "fermi_level_above_the_conduction_band_bottom_eV": {"300 K": [0.01, 0.14, null, null], "600 K": [-0.05, 0.12, null, null], "900 K": [-0.13, 0.08, 0.49, null]}, "conductivity_mass_in_electron_masses": {"300 K": [0.12, 0.13, null, null], "600 K": [0.13, 0.14, null, null], "900 K": [0.14, 0.15, 0.21, null]}, "seebeck_mass_in_electron_masses": {"300 K": [0.11, 0.12, null, null], "600 K": [0.12, 0.12, null, null], "900 K": [0.12, 0.12, 0.15, null]}, "highest_power_factor_over_relaxation_time_1e10_W_per_m_K2_s": {"300 K": 1.3, "600 K": 3.6, "900 K": 6.4}, "doping_at_that_power_factor_per_cm3": {"300 K": 3e+18, "600 K": 1e+19, "900 K": 2e+19}, "seebeck_coefficient_at_that_power_factor_microvolt_per_K": {"300 K": -135, "600 K": -136, "900 K": -137}, "gap_of_these_bands_eV": 1.48}, "ground_state": {"method": "r²SCAN+rVV10", "program": "dft", "energy_above_hull_meV_per_atom": 1, "magnetic_order": "none"}, "notes_on_the_results": {"notes": ["The bands are r²SCAN's, corrected by a fit to HSE06's own levels at 33 k-points. Near the edges the fit misses a point that is left out of it by about 1 meV, on average.", "The bands have a gap of 1.48 eV, against a gap of 1.16 eV in r²SCAN with spin–orbit coupling.", "Within 0.3 eV of their bottom, the conduction bands have minima at Γ (one valley).", "The undoped values hang on the gap, and the coefficient above all on the assumption that electrons and holes have the same relaxation time. At 900 K they hold only for a perfect crystal, since a real one's defects can outnumber so few carriers. At 900 K the coefficient can be tens of μV/K off, since the sums count no state over 18 kT from the Fermi level. At 300 and 600 K the gap is too wide for the sums to give them.", "A null Seebeck coefficient at one doping is where the Fermi level would lie over 0.5 eV beyond the gap, which wasn't calculated.", "The remaining notes are on the crystal's structure and ground state.", "The ground state's band edges weren't searched for again with spin–orbit coupling, so its gap with that may be too wide."], "on_the_method": {"known_error": "In our only tests with gaps over 1 eV in r²SCAN, on three oxides and TiCoSb, whose gaps reach 2.2 eV, it fell short of all 14 measured coefficients, typically by a third."}}, "run_times": {"this_property": ["r²SCAN single point, 2 runs (16 atoms): 9 s (16 k-points) and 15 s (4×4×4 k-mesh) on 4 vCPUs (AMD EPYC).", "r²SCAN single point with band energies, 2 runs (16 atoms, 16 k-points): 10 s (bands at 2 k-points) and 31 s (bands at 22 k-points) on 4 vCPUs (Intel Xeon 6975P-C).", "r²SCAN+SOC single point with band energies, 5 runs (16 atoms, 16 k-points): from 17 s (bands at 3 k-points) to 68 s (bands at 33 k-points) on 16 vCPUs (AMD EPYC), summing to 3.0 min.", "Gaussian-process model of a hybrid's correction to the bands, 3 runs: 1 s each on 4 vCPUs (AMD EPYC), summing to 3 s.", "HSE06+SOC single point with band energies, 5 runs (16 atoms, 2×2×2 k-mesh, bands at 6 k-points, light settings): 2.6 to 4.0 min each on 32 vCPUs (AMD EPYC), summing to 16 min.", "BoltzTraP2, band interpolation and Boltzmann transport (16 atoms, 22 bands, 49 irreducible k-points): 3 s on 4 vCPUs (AMD EPYC).", "BoltzTraP2, band interpolation and search for valleys (16 atoms, 22 bands, 49 irreducible k-points): 2 s on 4 vCPUs (AMD EPYC).", "Together these used 9.6 vCPU-hours."]}}